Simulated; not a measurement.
{"formula": "BaTe", "space_group": "Fm-3m", "property": "relaxed structure and ground state", "method": {"name": "vdW-DF-cx", "program": "VASP 6.6.1", "in_general": "The crystal is relaxed with density functional theory in VASP, a plane-wave PAW code, using vdW-DF-cx, a nonlocal van der Waals functional, with spin. DFT starts from a learned potential's guess (PET-MAD or PET-OMat) where that lies near the starting structure, and from the starting structure too where the guess goes far. A few collinear magnetic orders are tried wherever a moment survives, and the relaxation keeps the starting symmetry unless such an order lowers it. All this is at 0 K, for perfectly ordered crystals, without zero-point energy, spin–orbit coupling or a Hubbard U. VASP gives the energies, forces and stresses, and our own optimiser moves the atoms and the cell, with the stress corrected for the finite cutoff.", "caveats": ["Spin–orbit coupling, which is left out, may narrow this gap. In our tests on 257 tellurides, pooled over methods from PBE and r²SCAN to hybrids and G₀W₀, it took 0.2 eV off the gap in the median, and up to 0.6."]}, "structure": {"cell": {"a": 6.959}, "sites": [["Ba", "4a", 0, 0, 0], ["Te", "4b", 0.5, 0.5, 0.5]], "relaxed_in": "vdW-DF-cx", "starting_structure": "a measured one from the Crystallography Open Database", "before_relaxation": {"space_group": "Fm-3m", "cell": {"a": 6.986}, "sites": [["Ba", "4a", 0, 0, 0], ["Te", "4b", 0.5, 0.5, 0.5]]}}, "values": {"volume_Å3_per_atom": 42.13, "density_g_per_cm3": 5.22, "formation_energy_eV_per_atom": -1.833, "band_gap_eV": 1.52, "least_direct_gap_eV": 1.88, "magnetic_order": "none"}, "measured": ["Measured at an unlisted temperature: a = 6.986 Å (Wyckoff, Crystal Structures, volume 1, 1963; COD 9008602). The relaxed volume is 1.1% smaller."], "notes_on_the_results": {"notes": ["Relaxed BaTe: space group Fm-3m, 2 atoms in the primitive cell, 42.13 Å³ per atom, 5.22 g/cm³", "Neighbours: Ba has 6 Te at 3.48 Å [BaTe₆ octahedron]. Te has 6 Ba at 3.48 Å.", "Formation energy: −1.833 eV per atom, from bcc Ba (space group Im-3m) and trigonal Te (space group P3_121).", "Magnetism: no moments survive from a start with parallel spins.", "Band gap (vdW-DF-cx): 1.52 eV, indirect, from Γ to X. The least direct gap is 1.88 eV, at X. Spin–orbit coupling, which is left out, may narrow this gap. In our tests on 257 tellurides, pooled over methods from PBE and r²SCAN to hybrids and G₀W₀, it took 0.2 eV off the gap in the median, and up to 0.6."]}, "run_times": {"this_calculation": ["VASP, vdW-DF-cx single point (2 atoms, 4×4×4 k-mesh, spin-polarised, light settings): 10 s on 16 vCPUs (AMD EPYC).", "The learned potential PET-OMat, finite-difference Hessian to precondition DFT's relaxation, 2 runs (2 atoms): 7 to 8 s each on 4 vCPUs (AMD EPYC).", "VASP, vdW-DF-cx relaxation, 2 runs (2 atoms): 44 s (4×4×4 k-mesh, 4 steps) and 60 s (6×6×6 k-mesh, 3 steps) on 16 vCPUs.", "VASP, vdW-DF-cx single point with band energies (2 atoms, 5×5×5 k-mesh, bands at 65 k-points): 26 s on 16 vCPUs (AMD EPYC).", "Together these used 38 vCPU-minutes."]}}